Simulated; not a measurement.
{"formula": "La2AuTe4", "space_group": "P2_1/m", "property": "plasma frequency and Fermi velocity", "method": {"name": "r²SCAN+rVV10", "program": "The DFT code and BoltzTraP2 26.3.1", "known_error": "In our tests on 28 metals, its plasma frequencies missed the measured ones by 13% in the median and were mostly too high, most of all in the magnets Fe and FeSn, at 1.7 and 2.6 times the measured."}, "notes": ["BoltzTraP2 interpolated the bands from 352 irreducible k-points. The sums over the Fermi surface are at 300 K, without spin–orbit coupling. The plasma frequency is Drude's, unscreened. All electrons are taken to have one mean free path λ, which isn't calculated. Correlations that make electrons heavier are left out."], "caution": "Some of these results are doubtful; see the notes after them.", "structure": {"cell": {"a": 7.798, "b": 6.462, "c": 8.999, "beta": 106.67}, "sites": [["La", "2e", 0.2244, 0.25, 0.4322], ["La", "2e", 0.2543, 0.25, 0.9364], ["Au", "2e", 0.7804, 0.25, 0.3223], ["Te", "2e", 0.9238, 0.25, 0.0877], ["Te", "2e", 0.9276, 0.25, 0.6275], ["Te", "4f", 0.4806, 0.509, 0.2495]], "relaxed_in": "r²SCAN+rVV10", "starting_structure": "a calculated one from the Alexandria database"}, "values": {"plasma_frequency_eV": 3.02, "rms_fermi_velocity_1e5_m_per_s": 9.59, "resistivity_times_mean_free_path_1e-16_ohm_m2": 55.8, "lowest_plasma_frequency_eV": 0.74, "highest_plasma_frequency_eV": 5.09, "resistivity_times_mean_free_path_along_best_axis_1e-16_ohm_m2": 21.2, "resistivity_times_mean_free_path_along_worst_axis_1e-16_ohm_m2": 378}, "ground_state": {"method": "r²SCAN+rVV10", "program": "dft", "energy_above_hull_meV_per_atom": 95, "magnetic_order": "none"}, "notes_on_the_results": {"notes": ["The plasma frequency is 5.09 eV along b, 0.95 along c and 0.74 normal to the bc plane, with a root mean square of 3.02. On their own k-mesh, these sums have 0.12 states per eV and atom at the Fermi level.", "The resistivity times λ is 21.2 × 10⁻¹⁶ Ω m² along b, 251 along c and 378 normal to the bc plane, with a harmonic mean of 55.8.", "Its free electrons move almost only along one direction. Such a metal often opens a gap by a Peierls distortion, which needs a larger cell or less symmetry than the relaxation allows."]}, "run_times": {"this_property": ["r²SCAN+rVV10 single point with band energies, 5 runs (14 atoms, 100 k-points): from 23 s (bands at 151 k-points) to 74 s (bands at 320 k-points) on 16 vCPUs, summing to 3.1 min.", "BoltzTraP2, band interpolation and Boltzmann transport, 3 runs (14 atoms): from 2 s (3 bands, 55 irreducible k-points) to 3 s (4 bands, 352 irreducible k-points) on 4 vCPUs (AMD EPYC), summing to 7 s.", "Together these used 51 vCPU-minutes."]}}